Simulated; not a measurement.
{"formula": "CaPdSn4", "space_group": "Cmmm", "property": "relaxed structure and formation energy", "method": {"name": "r²SCAN", "program": "dft", "known_error": "On alloys and other crystals with few anions or none in our tests, it missed measured formation enthalpies by 0.05 eV per atom and volumes by 1.5% on average. Its competing phases and elements may have used any of our builds. Put on one zero, their energies agreed within 0.13 meV per atom in nine of ten, but about one magnetic run in fifty ended in another state."}, "notes": ["A learned potential took the relaxation's first steps, and DFT finished it. No distortion of lower symmetry was looked for, except any that an order of spins or orbitals brings, so the crystal may be unstable against one.", "The values with spin–orbit coupling rest on a further run, with no atom moved. All the others leave it out.", "The hull is built from a list of measured and predicted phases of these elements, in the same method. Most of those were relaxed by a learned potential and then loosely by DFT, which in a few left the potential's cell as it was.", "In our tests the cohesive energies of 22 transition metals missed by 0.4 eV per atom on average, and a compound carries its elements' errors in proportion.", "The states at the Fermi level are averaged over about 0.1 eV.", "A label such as Sn1 counts that element's sites, in the structure's order.", "The formation energy is relative to fcc Ca, fcc Pd (ferromagnetic in r²SCAN, unlike the real metal; the moments lower that metal by about 10 meV per Pd atom) and grey Sn.", "Our list of phases has no other structure of this formula, so none was compared.", "r²SCAN puts grey tin, the reference for Sn, about 0.1 eV per atom too far below white tin, the metal (against the real difference in Mehl et al., arXiv:2010.07168). So a metal's formation energy can be about 0.1 eV too high for each Sn atom, as our fit to measured intermetallics also finds, with a wide scatter. That changes its energy above the hull only where elemental Sn is a competing phase."], "values": {"formation_energy_eV_per_atom": -0.36, "energy_above_hull_meV_per_atom": 98, "cohesive_energy_eV_per_atom": 3.56, "band_gap_eV": 0.0, "states_at_fermi_level_per_eV_per_atom": 0.37, "unenhanced_sommerfeld_coefficient_mJ_per_K2_per_mol_of_atoms": 0.88, "density_g_per_cm3": 6.7, "volume_Å3_per_atom": 25.68, "magnetic_order": "none", "formation_energy_with_spin_orbit_eV_per_atom": -0.357, "band_gap_with_spin_orbit_eV": 0.0, "states_at_fermi_level_with_spin_orbit_per_eV_per_atom": 0.38, "dimensions_of_bonding": 3, "is_polar": false, "nearest_neighbours_Å": {"Pd–Sn": 2.77, "Sn–Sn": 2.92, "Ca–Sn": 3.3}, "neighbours": {"Ca": "10 Sn (4 at 3.30, 4 at 3.38 and 2 at 3.49 Å)", "Pd": "8 Sn (2 at 2.77, 4 at 2.80 and 2 at 2.82 Å) [cube]", "Sn1": "4 Pd at 2.80 Å and 6 Sn (4 at 3.20 and 2 at 3.27 Å)", "Sn2": "4 Pd at 2.77 Å and 6 Sn (4 at 3.20 and 2 at 3.30 Å)", "Sn3 and Sn5": "2 Pd at 2.80 to 2.82 Å (106 to 108° apart), 5 Sn at 3.20 to 3.30 Å and 2 Ca at 3.38 Å", "Sn4": "2 Sn at 2.92 Å (100° apart) and 6 Ca (4 at 3.30 and 2 at 3.49 Å)"}, "shortest_distances_of_other_pairs_Å": {"Pd–Pd": 3.25}, "lowest_mixture_of_other_formulas": [{"formula": "Ca2Pd3Sn5", "space_group": "Cmc2_1", "share_of_atoms": 0.556, "formation_energy_eV_per_atom": -0.661, "structure_is_from": "Alexandria"}, {"formula": "Sn", "share_of_atoms": 0.278}, {"formula": "CaSn2", "space_group": "R-3m", "share_of_atoms": 0.167, "formation_energy_eV_per_atom": -0.548, "structure_is_by_analogy": true}], "energy_above_that_mixture_meV_per_atom": 98}, "structure": {"cell": {"a": 4.49, "b": 30.028, "c": 4.57}, "sites": [["Ca", "4i", 0, 0.307, 0], ["Pd", "4j", 0, 0.0541, 0.5], ["Sn", "2a", 0, 0, 0], ["Sn", "2c", 0.5, 0, 0.5], ["Sn", "4i", 0, 0.1089, 0], ["Sn", "4j", 0, 0.2189, 0.5], ["Sn", "4j", 0, 0.39, 0.5]], "relaxed_in": "r²SCAN", "before_relaxation": {"source": "a calculated one from the Alexandria database", "space_group": "Cmmm", "cell": {"a": 4.536, "b": 29.944, "c": 4.584}, "sites": [["Ca", "4i", 0, 0.3045, 0], ["Pd", "4j", 0, 0.0553, 0.5], ["Sn", "2a", 0, 0, 0], ["Sn", "2c", 0.5, 0, 0.5], ["Sn", "4i", 0, 0.1115, 0], ["Sn", "4j", 0, 0.2175, 0.5], ["Sn", "4j", 0, 0.3881, 0.5]]}}, "notes_on_the_results": {"notes": ["No moments survive from a start with parallel spins."]}, "run_times": {"relaxation_and_ground_state": ["The learned potential PET-MAD, first guess at the structure, which DFT may not use (12 atoms): 15 s on 4 vCPUs (AMD EPYC).", "r²SCAN single point, 3 runs (12 atoms): from 20 s (30 k-points, spin-polarised) to 36 s (120 k-points, spin-polarised, light settings) on 4 vCPUs (Intel Xeon), summing to 77 s.", "r²SCAN single point (12 atoms, 432 k-points): 24 s on 16 vCPUs (Intel Xeon).", "r²SCAN relaxation, 2 runs (12 atoms): 18 s (140 k-points, 5 steps) and 36 s (432 k-points, 4 steps) on 16 vCPUs (Intel Xeon).", "r²SCAN single point with band energies (12 atoms, 243 k-points, bands at 166 k-points): 23 s on 16 vCPUs (Intel Xeon).", "r²SCAN single point with density of states (12 atoms, 100 k-points, 800-point k-mesh for the density of states): 21 s on 16 vCPUs (Intel Xeon).", "r²SCAN+SOC single point with density of states (12 atoms, 100 k-points, 800-point k-mesh for the density of states): 78 s on 16 vCPUs (Intel Xeon).", "Together these used 59 vCPU-minutes."]}}